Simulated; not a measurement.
{"formula": "SnNbO4", "space_group": "Cm", "property": "lattice thermal conductivity", "of": {"temperature_K": 300}, "method": {"name": "harmonic phonons by finite displacements in r²SCAN", "program": "Our DFT code for the forces and phonopy 4.13 for the interpolation, with our own scripts for the force constants and sums", "known_error": "In our tests of r²SCAN, 11 of 136 crystals with a measured structure had an imaginary mode, and in 7 crystals whose lowest mode was at 20i to 73i cm⁻¹, VASP's lay within 9 cm⁻¹ of it."}, "notes": ["Wavevectors q are in the reciprocal axes of the conventional cell.", "The values leave out spin–orbit coupling.", "The remaining notes are on the crystal's structure and ground state.", "The gap in r²SCAN is typically 20 to 30% too narrow, by our tests."], "structure": {"cell": {"a": 13.219, "b": 3.832, "c": 6.277, "beta": 92.77}, "sites": [["Sn", "2a", 0, 0, 0], ["Sn", "2a", 0.4258, 0, 0.5137], ["Nb", "2a", 0.1408, 0, 0.5001], ["Nb", "2a", 0.2807, 0, 0.9718], ["O", "2a", 0.1363, 0, 0.8231], ["O", "2a", 0.1887, 0, 0.2219], ["O", "2a", 0.2797, 0, 0.6095], ["O", "2a", 0.3797, 0, 0.2095], ["O", "2a", 0.4414, 0, 0.8373], ["O", "2a", 0.5977, 0, 0.4812], ["O", "2a", 0.7957, 0, 0.9326], ["O", "2a", 0.9764, 0, 0.5171]], "relaxed_in": "r²SCAN", "starting_structure": "a calculated one from the Alexandria database"}, "values": {"conductivity_W_per_m_K": null}, "ground_state": {"method": "r²SCAN", "program": "our DFT code", "energy_above_hull_meV_per_atom": 103, "magnetic_order": "none"}, "notes_on_the_results": {"notes": ["No conductivity was calculated, since the Boltzmann equation needs every phonon to be real.", "There are imaginary modes at 1 of the 6 wavevectors that were calculated. The lowest calculated mode is 40i cm⁻¹ at q = (1/2, 1/2, 1/2). It has 62% of its kinetic energy on O and 36% on Sn. O moves furthest. So the crystal would distort at 0 K, unless zero-point motion prevents it. Heat can make such a structure stable, which harmonic phonons can't show."]}, "run_times": {"this_property": ["Our DFT code, r²SCAN single point, 193 runs: from 9 s (12 atoms, 192 k-points) to 42 s (24 atoms, 96 k-points) on 16 vCPUs (AMD EPYC), summing to 68 min.", "Our DFT code, r²SCAN DFPT permittivity and Born charges with their ground state (12 atoms, 120 k-points, further k-points of its own for the field's response): 2.2 min on 4 vCPUs (Intel Xeon Platinum 8488C).", "phonopy, phonon spectrum and thermal properties from given force constants (12 atoms): 6 s on 4 vCPUs (AMD EPYC).", "phonopy, phonon density of states from given force constants (12 atoms): 4 s on 4 vCPUs (AMD EPYC).", "Together these used 18 vCPU-hours."]}}